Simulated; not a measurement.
{"formula": "BaAu5", "space_group": "R32", "property": "Mössbauer parameters", "of": {"nucleus": "197Au"}, "method": {"name": "r²SCAN", "program": "dft", "known_error": "Those of linear gold(I) were 11 to 38% too small, and those of square-planar gold(III) up to 1.9 mm/s off, most of all where the measured one is near zero."}, "notes": ["Spin–orbit coupling is left out, which can move the gradients at and beside Au. In our tests it moved some heavy elements' by next to nothing, and Bi's in Bi₂Se₃ by over half.", "The line was fitted to shifts from −1.47 to +2.45 mm/s, so one outside that range may be further off."], "caution": "The crystal's structure or ground state is in some doubt; see the notes after the results.", "structure": {"cell": {"a": 6.367, "c": 11.941}, "sites": [["Ba", "3a", 0, 0, 0], ["Au", "6c", 0, 0, 0.293], ["Au", "9e", 0.252, 0, 0.5]], "relaxed_in": "r²SCAN", "starting_structure": "a guess, made by putting other elements into a known structure and scaling its cell"}, "values": {"sites": {"Au1": {"isomer_shift_mm_per_s": null, "quadrupole_splitting_mm_per_s": -0.45, "Vzz_1e21_V_per_m2": -4.24, "asymmetry": 0, "Vzz_axis": "along c"}, "Au2": {"isomer_shift_mm_per_s": null, "quadrupole_splitting_mm_per_s": 2.19, "Vzz_1e21_V_per_m2": 20.7, "asymmetry": 0.01, "Vzz_axis": "at 69° to its shortest bond (to Au)"}}}, "ground_state": {"method": "r²SCAN", "program": "dft", "energy_above_hull_meV_per_atom": 200, "magnetic_order": "none"}, "notes_on_the_results": {"notes": ["The parameters are for atoms at rest. Velocities are for the γ ray of 77.3 keV. The splitting has the sign of eQVzz, for the ground level's tabulated quadrupole moment Q of +547 mb (Stone, IAEA, INDC(NDS)-0833, 2021). A site's number counts its element's sites in the structure's order.", "At Au1 the isomer shift comes out as +1.71 mm/s.", "At Au2 the isomer shift comes out as +2.95 mm/s.", "By Löwdin's projections in the DFT code, Au1's d orbitals hold 9.77 electrons, and dxy + dx²−y² − (dxz + dyz)/2 − dz² is +0.02, with z along the axis of Vzz; Au2's d orbitals hold 9.75 electrons, and dxy + dx²−y² − (dxz + dyz)/2 − dz² is 0.00, with z along the axis of Vzz. These counts move charge from anions to cations, so they compare only between sites with like neighbours, and to about 0.03 electron. A positive imbalance makes Vzz more positive, but uneven p orbitals, which aren't counted, often outweigh it.", "The isomer shift is against a source in Pt, from the density at the nucleus by a straight line that is fitted to the measured shifts of 12 sites. It misses those by nearly a fifth of their range, so the shift isn't given as a value.", "The remaining notes are on the crystal's structure and ground state.", "The crystal's relaxation moved far from the starting structure.", "The crystal lies 200 meV per atom above another structure of this formula, a measured one (COD 1510547) in space group P6/mmm."]}, "run_times": {"this_property": ["r²SCAN single point with electric field gradients (6 atoms, 3,200 k-points): 3.3 min on 4 vCPUs (Intel Xeon).", "r²SCAN single point with electric field gradients on a coarser k-mesh as a check (6 atoms, 1,400 k-points): 68 s on 4 vCPUs (Intel Xeon).", "r²SCAN single point (6 atoms, 9×9×9 k-mesh): 41 s on 4 vCPUs (Intel Xeon).", "Together these used 20 vCPU-minutes."]}}